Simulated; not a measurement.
{"film": "amorphous InGaZnO₄ of low density (5.53 g/cm³)", "defect": "one added H", "method": "Plane-wave PAW DFT in VASP 6.6.1, with the potentials In_d, Ga_d_GW, Zn, O and H, at 450 eV, in a periodic amorphous cell of about 72 metal atoms, made self-consistent at the one k-point (¼, ¼, ¼). Each run begins with a rough one in PBEsol, which in a charged cell gives a BRMIX warning, as it starts from neutral atoms. Every run is a single point at a structure that r²SCAN relaxed in our DFT code, in a cell that a learned potential had quenched. A defect's structure is a minimum from a search about one site. It needn't be the lowest there, nor its charge the stable one. The cell has one defect for about 100 O, and a uniform background cancels any charge. Its O are matched to the perfect film's by the least movement, which also names any vacant site, and a distance from the defect is from the nearest of that site and its H. r²SCAN and LAK are meta-GGAs, and HSE06 is a screened hybrid. A quadrupole coupling, as NMR sees it, is C_Q = eQV_zz/h, where V_zz is the largest principal value in size of the electric field gradient at the nucleus, with the atoms at rest and no spin. η is that tensor's asymmetry, from 0 to 1, and near 1 the sign of C_Q means little. Q is 2.85783 for ²H, −25.58 for ¹⁷O, 772 for ¹¹⁵In, 107 for ⁷¹Ga and 122 for ⁶⁷Zn, in mb (Pyykkö, Mol. Phys. 116, 1328, 2018), the last good to 8%. The cores are frozen, so their polarisation is left out. The atoms described are any H, any hydroxyl's O, the nearest metal to any H on metal and, where electrons are trapped, the nearby metal or pair of metals whose spheres gain most s electrons in r²SCAN. Beside an H, those must also match the metals that hold the electrons in our DFT code. If that leaves no O or no metal, the most changed one is added, which is that within 4 Å whose 1s level the defect moves most, up or down. In, Ga and Zn count as bonded to O within 2.65, 2.35 and 2.5 Å, and to H within 2.45, 2.2 and 2.25, and H to O within 1.3.", "film's_making": "The film is modelled by 8 cubic, periodic and stoichiometric cells of 168 atoms, with no surface and no hydrogen of their own. A learned potential cooled each from a melt, at 10 K/ps from 1,900 to 700 K, in a swollen box that it then released, which left it less dense, with wider voids. r²SCAN relaxed the cells to zero pressure, though a cube keeps a shear stress of about 1 GPa, and aged them: it put a vacancy (neutral, and +2) or a proton at each O, or a hydride beside each metal atom, relaxed, undid that and relaxed again, and kept any form that was over 0.04 eV lower with no O–O or metal–metal bond. A wider search can still find lower ones. A sputtered or ALD film isn't made so, and its structure may differ.", "known_errors": "Against PySCF's r²SCAN with all electrons in 11 small molecules, the gradients at In, Ga and Zn were on average 10 to 12% too small with the usual potentials, and 2 to 4% with semicore ones, which free the next s and p shells. With either they were about 4% too small at O, and 3% too large at H. In four cells of amorphous InGaZnO₄, semicore potentials raised In's by 10%, Ga's by 9% and Zn's by 4%. No value here is corrected for that. In five defects' cells with the usual potentials, a cutoff of 600 eV or four k-points moved an element's in r²SCAN by under 1% on average. No larger cell was tried, and no second code has repeated a film.", "lab_check": "Against seven measured couplings of Zn, Ga and O in crystalline oxides and hydroxides, r²SCAN's median miss was 20%, which misses our bar of 15%, LAK's 20% and HSE06's 18%. r²SCAN's were 20 to 26% too small at three Ga, 43% at the one Zn, and up to 17% too large at three O. With semicore potentials, which we tried afterwards, its median miss was 18%. We found none at In or H, or in a film.", "series": "Quadrupole couplings: added H atoms in amorphous InGaZnO₄ of low density (5.53 g/cm³)", "cell": {"name": "cell 6, site 106", "atoms_with_no_defect": "In24 Ga24 Zn24 O96", "side_Å": 13.27, "film's_density_g/cm³": 5.53}, "charge": "+1", "hydrogen_is": "a hydroxyl", "atoms_within_4_Å_of_the_defect_or_described_below,_by_their_numbers_in_this_cell,_xyz_in_Å": "H 168: 0.00 0.00 0.00; O 106: 0.38 -0.71 0.57; O 128: -0.89 1.11 -1.11; In 2: 1.74 -0.02 1.95; In 9: 0.43 -2.58 -0.39; O 122: -0.75 -1.74 -1.91; Ga 37: -2.54 1.12 -0.36; O 135: 1.92 1.88 1.17; Zn 68: 0.38 2.49 -1.81; In 21: -0.79 -0.03 -3.01; O 146: 0.17 1.20 3.12; O 109: -2.89 1.38 1.43; O 105: -3.47 -0.54 -0.48; O 138: 2.28 2.15 -1.65; Zn 48: -2.66 -2.20 -1.40; Zn 70: -1.81 1.40 3.10; Ga 47: 1.05 2.77 2.56; O 150: 0.39 -3.70 1.34; O 83: 0.52 1.46 -3.64", "about_this_form": ["A wider search in r²SCAN has since found a lower form at this site and charge.", "The film doesn't go back once this defect is undone, so its changes include a lasting rearrangement."], "nuclei": [{"nucleus": "²H of atom 168", "is": "a hydroxyl's H", "neighbours_(and_how_many_O_each_metal_has)": "nearest O at 0.988 and 1.81 Å; its O has In at 2.06 Å (5 O), In at 2.10 Å (6 O)", "C_Q_MHz": {"r²SCAN": 0.224, "LAK": 0.223, "HSE06": 0.224}, "η": {"r²SCAN": 0.07, "LAK": 0.07, "HSE06": 0.07}}, {"nucleus": "¹⁷O of atom 106", "is": "a hydroxyl's O", "neighbours_(and_how_many_O_each_metal_has)": "In at 2.06 Å (5 O), In at 2.10 Å (6 O); H at 0.988 Å", "from_the_defect_Å": 0.99, "in_the_perfect_film": "Ga at 1.89 Å (4 O), In at 2.06 Å (5 O), In at 2.16 Å (6 O)", "moved_from_there_Å": 1.31, "in_the_perfect_film_in_r²SCAN": {"C_Q_MHz": 5.0, "η": 0.36}, "C_Q_MHz": {"r²SCAN": 6.02, "LAK": 5.6, "HSE06": 6.28}, "η": {"r²SCAN": 0.8, "LAK": 0.97, "HSE06": 0.75}}, {"nucleus": "¹¹⁵In of atom 9", "is": "the most changed metal within 4 Å", "neighbours": "O at 2.06, 2.10, 2.10, 2.14, 2.20 and 2.56 Å; nearest metal Ga at 3.10 Å", "from_the_defect_Å": 2.64, "in_the_perfect_film": "O at 2.09, 2.16, 2.16, 2.18, 2.18 and 2.52 Å; nearest metal Ga at 3.06 Å", "moved_from_there_Å": 0.17, "in_the_perfect_film_in_r²SCAN": {"C_Q_MHz": 226, "η": 0.5}, "C_Q_MHz": {"r²SCAN": 276, "LAK": 273, "HSE06": 288}, "η": {"r²SCAN": 0.11, "LAK": 0.12, "HSE06": 0.11}}], "other_atoms_within_4_Å": {"columns": "the atom (and its neighbours), its distance from the defect in Å, C_Q in MHz in the perfect film in r²SCAN, the same here in r²SCAN, LAK and HSE06, and η here in r²SCAN", "rows": ["O 128 (InGaZn) 1.81 -5.36 -4.70 -4.46 -4.84 0.46", "In 2 (5 O) 2.62 221 286 279 300 0.43", "O 122 (In2Zn2) 2.70 -3.16 2.47 2.34 2.57 0.79", "Ga 37 (4 O) 2.80 -23.5 -20.0 -20.0 -20.9 0.62", "O 135 (In2Ga) 2.93 5.11 4.85 4.48 5.12 0.26", "Zn 68 (4 O) 3.10 25.8 24.3 24.6 24.8 0.60", "In 21 (5 O) 3.12 120 -162 -162 -172 0.61", "O 146 (InGaZn2) 3.34 1.49 1.38 1.36 1.40 0.74", "O 109 (InGaZn2) 3.51 3.08 3.15 2.95 3.29 0.88", "O 105 (InGaZn2) 3.54 2.75 2.78 2.56 2.85 0.47", "O 138 (In2Zn) 3.54 5.37 5.44 4.86 5.70 0.21", "Zn 48 (4 O) 3.72 -23.7 -22.1 -22.5 -23.1 0.30", "Zn 70 (4 O) 3.85 -8.0 -8.9 -8.9 -9.1 0.42", "Ga 47 (4 O) 3.91 -13.5 -14.3 -14.3 -15.0 0.60", "O 150 (InGaZn, was In2GaZn) 3.95 -2.83 4.15 3.86 4.36 0.83", "O 83 (In2Zn2) 3.96 1.95 2.14 1.97 2.22 0.69"]}, "run_times": ["r²SCAN ground state, with core levels and field gradients, in VASP, 2 runs (168 to 169 atoms): 768 to 847 s each on 16 vCPUs (AMD EPYC, Intel Xeon).", "LAK ground state, with core levels and field gradients, in VASP (169 atoms): 911 s on 16 vCPUs (AMD EPYC).", "HSE06 ground state, with core levels and field gradients, in VASP (169 atoms): 3,960 s on 16 vCPUs (AMD EPYC)."]}